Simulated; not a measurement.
{"film": "Ru", "face": "Ru(0001)", "precursor": "Ru(EtCp)2", "co_reactants": ["O2", "H2"], "abbreviations": {"EtCpH": "1-ethylcyclopentadiene, C7H10", "EtCp": "ethylcyclopentadienyl, C7H9"}, "about": "A calculated cycle of thermal atomic layer deposition (ALD), in growth on one face of the film itself, so it says nothing of nucleation on another material. Its values are calculated, and use a measurement only where they say so. The precursor and the process may never have been tried, and volatility wasn't calculated. * marks an adsorbed species, (g) a gas and (s) a solid. Formulas show which atoms are joined, and no multiple bonds.", "caveat": "In rev-vdW-DF2's tests of this slab with Cl, CO and an adatom, a finer k-mesh than the energies' moved an energy of adsorption by up to 0.01 eV (0.5%), a wider cell (where the site was the same) by 0.01 eV (0.6%), and more held layers by 0.07 eV (3.3%), where the percentages are of those energies' mean size.", "series": ["Thermal ALD on Ru(0001) with O2 and then H2, in which the metal's precursor changes", "Thermal ALD on Ru(0001) from Ru(EtCp)2, in which the co-reactant changes", "Thermal ALD from Ru(EtCp)2 and O2 and then H2, in which the film or its face changes"], "conditions": "Ru(EtCp)2 at 10 Pa for 2 s, then O2 at 100 Pa for 10 s, then H2 at 100 Pa for 10 s, each followed by 5 s in vacuum.", "method": {"slab": "The slab was cut from the crystal at rev-vdW-DF2's lattice (a = 2.711, c = 4.276 Å), and is 6.4 Å thick, with its lowest 50% of atoms held.", "dft": "Plane-wave PAW DFT in our DFT code. Each adsorbed fragment and each step was calculated alone on a slab about 11 to 14 Å wide. Learned potentials proposed poses and paths, and rev-vdW-DF2 gave the structures and the adsorbates' harmonic vibrations. r²SCAN+rVV10, optB88-vdW and RPBE are single points on those. optB88-vdW is close kin to rev-vdW-DF2, so their agreement shows little. RPBE has no dispersion, and can leave a molecule unbound on those structures, which acts as a false barrier to its landing, so its kinetics means little for bulky precursors.", "network": "The steps were listed by rule: the loss of each ligand, the scissions of small fragments, chosen transfers of H and of ligands, and the ways to volatile products. A step outside that list may be faster. A metal complex or silane that any of our cycles doses is taken only in the pose in which it lands, even where a step makes it on the face. Some have a form that is lower by 0.2 to about 2 eV, so such a step can be far too slow. A larger ligand breaks down only by the one or two routes that a rough search with the learned potential PET-MAD found easiest, and takes H in one order. That choice matters: for one Ru precursor, adding other cycles' carbon fragments cut the growth 7 to 600 times, and the precursor's own deposition thousands of times.", "rates": "Harmonic transition-state theory, on the adsorbates' own modes less a saddle's lowest, with those under 50 cm⁻¹ raised to that, and ideal gases with their full entropy. There's no tunnelling, and equivalent paths count once. Diffusion and a molecule's landing in its adsorbed state are assumed to have no barrier. An atom joins or leaves a solid, with no barrier, as a bare adatom. On a flat face a lone one usually lies well above the solid, so the last ligand may leave more easily at a real step or island. A metal atom can also do so with one of the face's O, as at a kink, and in a further run with one halogen. Either can give etching, which may or may not be real. Where DFT's layers of a compound film's own elements, or of Al or Zn, gather into islands, atoms also pass straight between those and the solids, which can speed etching as well as growth, though a step's values are a lone adatom's. Other atoms first have to leave theirs.", "simulation": "Our own mean-field rate equations, with 15 sites a nm² and nothing fitted to measurements, ran from the clean face for up to 100 cycles. Residues can go on building up for thousands, so even a growth that isn't marked as still changing may later fall, or stop. By-products never return, one with a metal, Si or B but no C or H leaves no faster than its vapour pressure in that functional allows (where it isn't also a reactant, and the calculated solids and 100 Pa of O2 can make it up; RPBE's is often many powers of ten above the others', and can give false etching), and the face keeps its structure. In a cycle, residues stay on top and block the face, and a solid that their chemical potentials favour is only noted. The precursor was also run by itself, on the steps that all its cycles on this face share, and once more with its metal's carbides, nitrides, oxides and phosphides free to grow and one atomic layer of the film within reach. Any carbon of its own can also become graphite, with no barrier, in a third such run, and in no other. In those three its own O, and its N except on a nitride, are crowded as its other fragments are. No other solid has a surface of its own, so the model can miss the growth of an oxide that ends a real window. The cycles ended sooner only where they repeated exactly, or were very slow to integrate. Any others are marked as still changing if their deposit varied by over 5% plus 0.005 atoms a nm² in the last 30, unless they swing. A swing's mean can depend on the time steps. Bare foreign adatoms that are under 1e-20 a site name no solid, unless the face also holds islands of them, or bare carbon chains.", "crowding": "A fragment's binding weakens as in DFT's layers of it, or of one with the same two or more atoms other than H, and steeply beyond the densest, which a small cell can make too sharp for a large ligand. Any other, and NH3, is raised by the layer's spreading pressure times its van der Waals footprint, and if it's volatile by at most its binding. Any attraction in DFT's layers is left out, unless single atoms gather into islands. A gas with a calculated vapour pressure counts as volatile above 1e-4 Pa, a sharp switch that can itself start or stop the growth. Only this cycle's own layers lend their curves, so another cycle on this face may crowd the same fragment differently. A molecule that may lie on top of the layer takes almost no room, so one that evaporates slowly can pile up past a layer. A metal complex's saddle is raised as its reactants are, and any other by the mean of its two sides. There are no hydrogen bonds between unlike species, so NH3 and H2O are hindered too much. In 5678 of our rev-vdW-DF2 calculations of a fragment or a saddle in a layer of another, made after this rule was chosen, the mean rise was 0.52 eV, and 0.80 eV by this rule, whose mean error was 0.50 eV (77% of the rises' mean size). 40% of those layers were of O, CO, Cl or F, and 75% on pure metals. A full layer can jam, since a step's products need their whole size in it, which can give a false lack of growth. Growth can be very sensitive to those sizes: making one residue 7% smaller cut one cycle's a hundredfold, and giving fragments that differ only in H their own sizes, in place of one, moved some onsets by over 200 K, in several functionals alike. The model also assumes that H crowds only H, that bare metal atoms crowd only each other, that a co-reactant's own O, N, halogen, Si, B, Al or Zn species crowd only each other (but for O beside a halide or oxide precursor), and that all the rest crowd each other. In DFT's layers those groups do crowd each other. The assumption stands in for a real layer's defects and for reactions on top of it, so the groups' amounts can add up to more than a real face holds. One further run has a single group. Where a layer was calculated in two cells, and its lone fragment binds more strongly in the wider one than in the narrower, that gain is left out, as is any smaller repulsion."}, "checks_against_measurements": ["This model missed our pass mark against published processes (70% of each outcome right, and temperatures within 50 K, better than guessing their median and 75% in order). So did an earlier version, whose cases guided its changes. It ran at its own doses, on flat faces, and is fitted to no case, but wasn't built blind to any. Growth counted, self-limited or not, at any temperature that the paper tried, unless one foreign solid stayed favoured. The figures are rev-vdW-DF2's. Its new cases are too few for a pass. Of 6 processes that grew the metal, it grew it in 3, but all of those are just old cases with one more dose. In 6 that grew an oxide or a nitride, it grew no metal, but nothing else either. For 7 precursors, its temperatures of decomposition were a mean 219 K from the published ones (42% of the absolute temperature; +162 K with its sign), or 120 K (23%; +40 K) if their carbon can become graphite, against 85 K for guessing their median. Many of the published ones are only upper bounds, and one is disputed. On the old cases, which are no test of the changes, it grew the metal in 19 of the 24 that did (RPBE in 4, and rev-vdW-DF2 in 2 if every adsorbate crowds every other), and wrongly in 3 of the 11 that didn't. It was off by 78 K (16%; +58 K) in 18 lowest reported temperatures of growth, against 47 K for guessing, and by 267 K (50%; +255 K) in 8 of decomposition, or 126 K (24%; +37 K) with graphite, against 86 K. Temperatures outside 50 to 650 °C count as those ends, and without graphite 9 of the 15 precursors didn't decompose below 650 °C. Most of the processes that grew the metal burn the ligands of Ru, Rh or Ir, and none confirms the model's growth from a chloride, or of a silicide or an aluminide.", "Against the tabulated enthalpies of 26 whole reactions of 12 precursors (halides, carbonyls and RuO₄), for each molecule of precursor, the mean absolute error was 1.57 eV (47% of the mean size) in rev-vdW-DF2, 1.59 (47%) in r²SCAN+rVV10, 1.94 (57%) in optB88-vdW and 1.76 (52%) in RPBE. Every one was too far uphill in every method, so the methods' spread doesn't show this error. VASP repeated three of them in all but RPBE, and was a further 0.05 to 0.36 eV uphill (2% to 13% of the error). In rev-vdW-DF2, 93 differences between them of over 0.3 eV (5.1 on average) were 15% off, and 95% had the right sign. So rev-vdW-DF2 missed our pass mark (0.5 eV and 15%). For 3 that burn two precursors' ligands, the mean absolute error was 5.53 eV (8.9% of the mean size) in rev-vdW-DF2, 4.46 (7.1%) in r²SCAN+rVV10, 5.67 (9.1%) in optB88-vdW and 4.88 (7.8%) in RPBE. So rev-vdW-DF2 missed our pass mark (the same).", "Against 15 barriers of small molecules on Ru, Rh, Ir and NiAl, derived from measurements (three are those of functionals that match molecular beams, one of them RPBE), the mean absolute error was 0.41 eV (46% of the mean size) in rev-vdW-DF2, 0.50 (55%) in r²SCAN+rVV10, 0.35 (39%) in optB88-vdW and 0.16 (18%) in RPBE. On average rev-vdW-DF2 put the 7 from the gas 0.56 eV (77%) too low, the 5 splittings on the surface 0.29 eV (31%) too low and the 3 recombinations 0.28 eV (22%) too high. In rev-vdW-DF2, 29 differences between them of over 0.2 eV (0.87 on average) were 58% off, and 86% had the right sign. So rev-vdW-DF2 missed our pass mark (0.2 eV and 25%, with differences under 50% off and 85% right in sign). RPBE met it. Trends between faces are barely tested. No measured case had a halogen, a precursor or a large ligand, or was on Mo or a silicide.", "Against 9 binding energies of H, O and small molecules on Ru, Rh and Ir, derived from measurements, the mean absolute error was 0.33 eV (29% of the mean size) in rev-vdW-DF2, 0.49 (43%) in r²SCAN+rVV10, 0.33 (29%) in optB88-vdW and 0.29 (25%) in RPBE. In rev-vdW-DF2, all of them were too strong. RPBE's error is mostly that of NH₃ and two alkanes, which it binds too weakly or not at all. In rev-vdW-DF2, 7 differences between them of over 0.2 eV (0.61 on average) were 25% off, and 100% had the right sign. So rev-vdW-DF2 missed our pass mark (0.2 eV and 25%, with differences under 50% off and 85% right in sign). Trends between faces are barely tested. No measured case had a halogen, a precursor or a large ligand, or was on Mo or a compound."], "this_network": {"fragments": 89, "steps": {"with a saddle": 148, "with no saddle on their lowest proposed path": 4, "with an estimated top": 3}, "layers": 11}, "how_steps_are_given": "Each functional's list is the reaction energy and the barrier (electronic, in eV), and log10 of the rate constant per second at 200, 300 and 400 °C. All are for the bare face, and count from reactants that lie apart, so crowding changes them. A rate is the constant times each reactant's coverage, and a landing's is for one site at its dose's pressure. The bonds and the prefactor are rev-vdW-DF2's, and the prefactor goes with the electronic barrier at 300 °C. The lists of fastest steps rank only scissions, chosen transfers and desorption, and not additions or most other reverse steps, which may be faster.", "cycle": {"simulation": "rev-vdW-DF2's at 300 °C", "outcome": "self-limited growth", "its last cycle's balance for each Ru atom, to two figures, without traces but with side reactions, which an endless supply of gas can make huge": "Ru(EtCp)2(g) + 0.78 H2(g) + 19 O2(g) → Ru(s) + 14 CO2(g) + 9.8 H2O(g)", "route": "One closed route along that cycle's net flows, for one unit of Ru. Others run beside it, so its net reaction needn't be the balance. On balance this route takes up no H2.", "net": {"reaction": "Ru(EtCp)2(g) + 37/2 O2(g) → Ru(s) + 14 CO2(g) + 9 H2O(g)", "electronic energy, and free energy at 200, 300 and 400 °C with each gas at 1 bar, in eV": {"rev-vdW-DF2": [-76.09, -77.74, -78.18, -78.62], "r²SCAN+rVV10": [-75.22, -76.87, -77.3, -77.75], "optB88-vdW": [-76.15, -77.8, -78.24, -78.68], "RPBE": [-75.08, -76.73, -77.16, -77.61]}, "agreement": "The functionals agree on the sign at 300 °C, where they differ by up to 1.08 eV, or 1% of its mean size.", "by_other_methods": {"about": "Enthalpy at 298 K, partly from measurement. The gases and the solid's free atoms are in each method, in Gaussians, with rev-vdW-DF2's vibrations. The atoms condense by their elements' measured enthalpies of sublimation (CRC Handbook, 2000), and a compound forms from its elements in rev-vdW-DF2. It has no spin–orbit coupling, whose lowering of a heavy atom would put deposition further downhill. No rate or simulation uses it. Against the tabulated enthalpies of 12 reductions of gaseous halides and oxides by H₂, the mean absolute error was 0.46 eV (20% of the mean size) in ωB97M-V, 0.55 (23%) in ωB97M(2) and 0.35 (15%) in CCSD(T). So ωB97M-V missed our pass mark (0.5 eV and 15%). On the 26 reactions by which the slabs' methods were checked, the mean absolute error was 0.72 eV (21% of the mean size) in ωB97M-V, 0.85 (25%) in ωB97M(2) and 0.32 (9.4%) in CCSD(T). On the 3 that burn ligands, the mean absolute error was 1.68 eV (2.7% of the mean size) in ωB97M-V, 1.68 (2.7%) in ωB97M(2) and 0.32 (2.1%) in CCSD(T) (on the 1 that gave a value). No scored case had Rh or Ir.", "enthalpy_at_25_°C_eV": {"CCSD(T)": -80.3, "ωB97M-V": -79.12, "ωB97M(2)": -78.83}}}, "doses": [{"dose": "Ru(EtCp)2", "sum": "Ru(EtCp)2(g) → Ru(s) + CCHCHCCHC* + 2 CCHCHC* + 11/2 H2(g)", "steps": [{"step": "Ru(EtCp)2(g) → Ru(EtCp)2*", "rev-vdW-DF2": [-1.45, 0.0, 3.7, 3.6, 3.6], "r²SCAN+rVV10": [-1.83, 0.0, 3.7, 3.6, 3.6], "optB88-vdW": [-1.45, 0.0, 3.7, 3.6, 3.6], "RPBE": [0.58, 0.58, -7.1, -5.9, -5.1]}, {"step": "Ru(EtCp)2* → Ru(cyclo[C(CHCH3)CHCHCHCH])(EtCp)* + H*", "rev-vdW-DF2": [-2.03, 0.39, 10.0, 10.5, 10.9], "r²SCAN+rVV10": [-2.22, 0.37, 10.3, 10.8, 11.1], "optB88-vdW": [-1.85, 0.52, 8.6, 9.4, 10.0], "RPBE": [-0.9, 0.7, 6.8, 7.9, 8.7], "bonds_at_the_saddle": "C–H 1.45 Å", "log10_prefactor": 14.0}, {"step": "Ru(cyclo[C(CHCH3)CHCHCHCH])(EtCp)* → Ru(EtCp)* + cyclo[C(CHCH3)CHCHCHCH]*", "rev-vdW-DF2": [-0.86, 0.1, 12.1, 12.3, 12.5], "r²SCAN+rVV10": [-0.89, 0.13, 11.8, 12.1, 12.3], "optB88-vdW": [-0.93, 0.07, 12.5, 12.7, 12.8], "RPBE": [-1.11, 0.18, 11.3, 11.6, 11.9], "bonds_at_the_saddle": "Ru–C 2.59 Å", "log10_prefactor": 13.2}, {"step": "Ru(EtCp)* → Ru(cyclo[C(CHCH3)CHCHCHCH])* + H*", "rev-vdW-DF2": [-0.16, 0.72, 6.3, 7.3, 8.1], "r²SCAN+rVV10": [-0.23, 0.71, 6.4, 7.4, 8.2], "optB88-vdW": [0.09, 0.83, 5.1, 6.3, 7.2], "RPBE": [0.87, 1.09, 2.3, 4.0, 5.3], "bonds_at_the_saddle": "C–H 1.62 Å", "log10_prefactor": 13.6}, {"step": "Ru(cyclo[C(CHCH3)CHCHCHCH])* → Ru* + cyclo[C(CHCH3)CHCHCHCH]*", "rev-vdW-DF2": [-0.47, 0.45, 7.8, 8.7, 9.4], "r²SCAN+rVV10": [-0.49, 0.44, 8.0, 8.9, 9.5], "optB88-vdW": [-0.51, 0.43, 8.1, 8.9, 9.6], "RPBE": [-0.56, 0.45, 7.9, 8.8, 9.4], "bonds_at_the_saddle": "Ru–C 2.54 Å", "log10_prefactor": 12.7}, {"step": "cyclo[C(CHCH3)CHCHCHCH]* → cyclo[C(CHCH2)CHCHCHCH]* + H*", "times": "2", "rev-vdW-DF2": [-0.41, 0.56, 8.0, 8.8, 9.4], "r²SCAN+rVV10": [-0.52, 0.54, 8.2, 9.0, 9.6], "optB88-vdW": [-0.26, 0.66, 6.9, 7.9, 8.7], "RPBE": [-0.18, 0.69, 6.5, 7.6, 8.4], "bonds_at_the_saddle": "C–H 1.38 Å", "log10_prefactor": 13.7}, {"step": "cyclo[C(CHCH2)CHCHCHCH]* → cyclo[C(CHCH)CHCHCHCH]* + H*", "times": "2", "rev-vdW-DF2": [-0.18, 0.42, 9.8, 10.3, 10.7], "r²SCAN+rVV10": [-0.22, 0.42, 9.8, 10.4, 10.8], "optB88-vdW": [-0.1, 0.49, 9.0, 9.7, 10.2], "RPBE": [-0.09, 0.5, 8.9, 9.6, 10.1], "bonds_at_the_saddle": "C–H 1.59 Å", "log10_prefactor": 14.0}, {"step": "cyclo[C(CHCH)CHCHCHCH]* → cyclo[C(CHC)CHCHCHCH]* + H*", "times": "2", "rev-vdW-DF2": [-0.24, 0.36, 10.5, 11.0, 11.4], "r²SCAN+rVV10": [-0.29, 0.35, 10.5, 11.0, 11.4], "optB88-vdW": [-0.18, 0.4, 10.0, 10.6, 11.0], "RPBE": [-0.21, 0.38, 10.2, 10.8, 11.2], "bonds_at_the_saddle": "C–H 1.61 Å", "log10_prefactor": 14.1}, {"step": "cyclo[C(CHC)CHCHCHCH]* → CHCHCHC(CH)CHC*", "times": "2", "rev-vdW-DF2": [0.29, 0.95, 3.1, 4.8, 6.0], "r²SCAN+rVV10": [0.22, 1.0, 2.5, 4.3, 5.5], "optB88-vdW": [0.44, 1.01, 2.5, 4.2, 5.5], "RPBE": [0.43, 1.0, 2.5, 4.3, 5.5], "bonds_at_the_saddle": "C–C 1.99 Å", "log10_prefactor": 13.1}, {"step": "CHCHCHC(CH)CHC* → CCHCHC(CH)CHC* + H*", "times": "2", "rev-vdW-DF2": [-0.34, 0.25, 11.5, 11.8, 12.1], "r²SCAN+rVV10": [-0.38, 0.25, 11.5, 11.8, 12.1], "optB88-vdW": [-0.31, 0.27, 11.2, 11.6, 11.9], "RPBE": [-0.33, 0.25, 11.4, 11.8, 12.0], "bonds_at_the_saddle": "C–H 1.60 Å", "log10_prefactor": 14.0}, {"step": "CCHCHC(CH)CHC* → CCHCHCCHC* + CH*", "times": "2", "rev-vdW-DF2": [-0.44, 0.61, 7.0, 8.1, 9.0], "r²SCAN+rVV10": [-0.51, 0.71, 5.9, 7.2, 8.2], "optB88-vdW": [-0.47, 0.52, 8.0, 8.9, 9.6], "RPBE": [-0.5, 0.42, 9.0, 9.8, 10.4], "bonds_at_the_saddle": "C–C 1.93 Å", "log10_prefactor": 13.5}, {"step": "CCHCHCCHC* → CCHCHC* + CHC*", "rev-vdW-DF2": [-0.03, 1.11, 2.3, 4.3, 5.7], "r²SCAN+rVV10": [-0.11, 1.12, 2.2, 4.2, 5.6], "optB88-vdW": [0.01, 1.7, 3.8, 5.3], "RPBE": [-0.05, 1.13, 2.1, 4.1, 5.6], "bonds_at_the_saddle": "C–C 1.89 Å", "log10_prefactor": 14.0}, {"step": "CH* → C* + H*", "times": "2", "rev-vdW-DF2": [0.05, 0.84, 5.2, 6.6, 7.6], "r²SCAN+rVV10": [-0.04, 0.82, 5.4, 6.8, 7.8], "optB88-vdW": [0.11, 0.9, 4.6, 6.1, 7.2], "RPBE": [0.12, 0.9, 4.7, 6.2, 7.2], "bonds_at_the_saddle": "C–H 1.62 Å", "log10_prefactor": 14.1}, {"step": "CHC* + C* → CCHC*", "rev-vdW-DF2": [0.33, 1.23, 0.0, 2.3, 3.9], "r²SCAN+rVV10": [0.47, 1.34, -1.1, 1.4, 3.1], "optB88-vdW": [0.3, 1.25, -0.1, 2.2, 3.8], "RPBE": [0.27, 1.23, 0.1, 2.3, 3.9], "bonds_at_the_saddle": "C–C 1.90 Å", "log10_prefactor": 13.1}, {"step": "CCHC* + H* → CHCHC*", "rev-vdW-DF2": [-0.09, 0.56, 7.3, 8.3, 9.1], "r²SCAN+rVV10": [-0.06, 0.6, 6.9, 8.0, 8.8], "optB88-vdW": [-0.17, 0.56, 7.3, 8.4, 9.1], "RPBE": [-0.14, 0.56, 7.3, 8.4, 9.1], "bonds_at_the_saddle": "C–H 1.67 Å", "log10_prefactor": 13.3}, {"step": "CHCHC* + C* → CCHCHC*", "rev-vdW-DF2": [-0.28, 1.02, 2.0, 3.9, 5.3], "r²SCAN+rVV10": [-0.14, 0.5, 2.7, 4.2], "optB88-vdW": [-0.3, 1.04, 1.8, 3.8, 5.1], "RPBE": [-0.34, 1.01, 2.1, 4.0, 5.4], "bonds_at_the_saddle": "C–C 2.00 Å", "log10_prefactor": 12.9}, {"step": "2 H* → H2*, with no saddle by assumption", "times": "11/2", "note": "Many starts of H2* fell apart as they relaxed on the learned potential PET-MAD, so the simulation lets it split and rejoin with no saddle, beside any path that has one. DFT didn't test that.", "reaction_energy_eV": {"rev-vdW-DF2": 0.71, "r²SCAN+rVV10": 0.77, "optB88-vdW": 0.67, "RPBE": 0.66}}, {"step": "H2* → H2(g)", "times": "11/2", "rev-vdW-DF2": [0.52, 0.52, 9.1, 9.9, 10.5], "r²SCAN+rVV10": [0.69, 0.69, 7.3, 8.5, 9.3], "optB88-vdW": [0.44, 0.44, 9.9, 10.6, 11.1], "RPBE": [0.28, 0.28, 11.6, 12.0, 12.3], "log10_prefactor": 14.5}, {"step": "Ru* → Ru(s)", "reaction_energy_eV": {"rev-vdW-DF2": -1.34, "r²SCAN+rVV10": -1.37, "optB88-vdW": -1.26, "RPBE": -1.24}}]}, {"dose": "O2", "sum": "CCHCHCCHC* + 2 CCHCHC* + 37/2 O2(g) → 14 CO2(g) + 7/2 H2(g) + 9 O*", "steps": [{"step": "CCHCHCCHC* → CCHCHC* + CHC*", "values": "as above"}, {"step": "CCHCHC* → CHCHC* + C*", "times": "3", "rev-vdW-DF2": [0.28, 1.3, -0.4, 1.9, 3.6], "r²SCAN+rVV10": [0.14, 1.3, -0.4, 2.0, 3.6], "optB88-vdW": [0.3, 1.33, -0.7, 1.7, 3.4], "RPBE": [0.34, 1.35, -1.0, 1.5, 3.2], "bonds_at_the_saddle": "C–C 2.00 Å", "log10_prefactor": 13.4}, {"step": "CHCHC* → CCHC* + H*", "times": "3", "rev-vdW-DF2": [0.09, 0.65, 7.6, 8.6, 9.3], "r²SCAN+rVV10": [0.06, 0.66, 7.5, 8.5, 9.2], "optB88-vdW": [0.17, 0.73, 6.7, 7.9, 8.7], "RPBE": [0.14, 0.7, 7.0, 8.1, 8.9], "bonds_at_the_saddle": "C–H 1.67 Å", "log10_prefactor": 14.3}, {"step": "CCHC* → CHC* + C*", "times": "3", "rev-vdW-DF2": [-0.33, 0.91, 4.3, 5.9, 7.1], "r²SCAN+rVV10": [-0.47, 0.86, 4.7, 6.3, 7.4], "optB88-vdW": [-0.3, 0.95, 3.9, 5.6, 6.8], "RPBE": [-0.27, 0.96, 3.7, 5.5, 6.7], "bonds_at_the_saddle": "C–C 1.90 Å", "log10_prefactor": 13.9}, {"step": "O2(g) → O2*", "times": "37/2", "rev-vdW-DF2": [-1.0, 0.0, 5.2, 5.1, 5.1], "r²SCAN+rVV10": [-0.82, 0.0, 5.2, 5.1, 5.1], "optB88-vdW": [-1.02, 0.0, 5.2, 5.1, 5.1], "RPBE": [-0.36, 0.0, 5.2, 5.0, 4.7]}, {"step": "O2* → 2 O*, with no saddle by assumption", "times": "37/2", "note": "Many starts of O2* fell apart as they relaxed on the learned potential PET-MAD, so the simulation lets it split and rejoin with no saddle, beside any path that has one. DFT didn't test that.", "reaction_energy_eV": {"rev-vdW-DF2": -5.12, "r²SCAN+rVV10": -5.59, "optB88-vdW": -5.11, "RPBE": -4.73}}, {"step": "CHC* + O* → CHCO*", "times": "4", "rev-vdW-DF2": [0.84, 2.14, -9.6, -5.6, -2.8], "r²SCAN+rVV10": [0.98, 2.37, -12.0, -7.6, -4.5], "optB88-vdW": [0.85, 2.1, -9.2, -5.3, -2.5], "RPBE": [0.65, 2.05, -8.7, -4.9, -2.2], "bonds_at_the_saddle": "C–O 1.81 Å", "log10_prefactor": 13.2}, {"step": "CHCO* → CO* + CH*", "times": "4", "rev-vdW-DF2": [-0.89, 0.36, 10.0, 10.6, 11.1], "r²SCAN+rVV10": [-0.95, 0.43, 9.3, 10.1, 10.6], "optB88-vdW": [-0.99, 0.34, 10.2, 10.8, 11.3], "RPBE": [-1.11, 0.26, 11.1, 11.5, 11.9], "bonds_at_the_saddle": "C–C 1.74 Å", "log10_prefactor": 13.8}, {"step": "CH* → C* + H*", "times": "4", "values": "as above"}, {"step": "C* + O* → CO*", "times": "10", "rev-vdW-DF2": [0.25, 2.28, -10.4, -6.1, -3.2], "r²SCAN+rVV10": [0.44, 2.51, -12.7, -8.1, -4.8], "optB88-vdW": [0.18, 2.3, -10.6, -6.3, -3.3], "RPBE": [-0.21, 2.21, -9.6, -5.5, -2.6], "bonds_at_the_saddle": "C–O 1.77 Å", "log10_prefactor": 13.9}, {"step": "CO* + O* → CO2*", "times": "14", "rev-vdW-DF2": [1.39, 1.67, -4.9, -1.8, 0.4], "r²SCAN+rVV10": [1.45, 1.85, -6.7, -3.3, -0.9], "optB88-vdW": [1.46, 1.68, -5.0, -1.9, 0.3], "RPBE": [1.5, 1.68, -4.9, -1.8, 0.3], "bonds_at_the_saddle": "O–C 1.69 Å", "log10_prefactor": 12.9}, {"step": "CO2* → CO2(g)", "times": "14", "rev-vdW-DF2": [0.5, 0.5, 10.9, 11.8, 12.4], "r²SCAN+rVV10": [0.74, 0.74, 8.3, 9.7, 10.6], "optB88-vdW": [0.45, 0.45, 11.4, 12.2, 12.8], "RPBE": [-0.37, 0.0, 13.0, 13.1, 13.1], "log10_prefactor": 16.2}, {"step": "2 H* → H2*, with no saddle by assumption", "times": "7/2", "values": "as above"}, {"step": "H2* → H2(g)", "times": "7/2", "values": "as above"}]}, {"dose": "H2", "sum": "9 H2(g) + 9 O* → 9 H2O(g)", "steps": [{"step": "H2(g) → H2*", "times": "9", "rev-vdW-DF2": [-0.52, 0.0, 5.8, 5.7, 5.7], "r²SCAN+rVV10": [-0.69, 0.0, 5.8, 5.7, 5.7], "optB88-vdW": [-0.44, 0.0, 5.8, 5.7, 5.7], "RPBE": [-0.28, 0.0, 5.8, 5.7, 5.7]}, {"step": "H2* → 2 H*, with no saddle by assumption", "times": "9", "note": "Many starts of H2* fell apart as they relaxed on the learned potential PET-MAD, so the simulation lets it split and rejoin with no saddle, beside any path that has one. DFT didn't test that.", "reaction_energy_eV": {"rev-vdW-DF2": -0.71, "r²SCAN+rVV10": -0.77, "optB88-vdW": -0.67, "RPBE": -0.66}}, {"step": "H* + O* → OH*", "times": "18", "rev-vdW-DF2": [0.73, 1.64, -3.7, -0.7, 1.5], "r²SCAN+rVV10": [0.81, 1.77, -5.1, -1.8, 0.5], "optB88-vdW": [0.7, 1.64, -3.7, -0.7, 1.5], "RPBE": [0.67, 1.62, -3.5, -0.5, 1.6], "bonds_at_the_saddle": "O–H 1.33 Å", "log10_prefactor": 13.8}, {"step": "2 OH* → H2O* + O*", "times": "9", "rev-vdW-DF2": [-0.2, 0.33, 9.9, 10.3, 10.6], "r²SCAN+rVV10": [-0.18, 0.43, 8.9, 9.5, 10.0], "optB88-vdW": [-0.21, 0.33, 9.9, 10.4, 10.7], "RPBE": [-0.39, 0.18, 11.5, 11.7, 11.8], "bonds_at_the_saddle": "O–H 1.30 Å, H–O 1.16 Å", "log10_prefactor": 13.3}, {"step": "H2O* → H2O(g)", "times": "9", "rev-vdW-DF2": [0.61, 0.61, 9.0, 9.9, 10.6], "r²SCAN+rVV10": [0.74, 0.74, 7.6, 8.8, 9.6], "optB88-vdW": [0.61, 0.61, 9.0, 10.0, 10.6], "RPBE": [0.17, 0.17, 13.0, 13.1, 13.1], "log10_prefactor": 15.3}]}]}, "competing_reactions": {"fastest_steps_of_each_reactant_and_ligand": {"Ru(EtCp)2*": [{"step": "Ru(EtCp)2* → Ru(cyclo[C(CHCH3)CHCHCHCH])(EtCp)* + H*", "values": "as above"}, {"step": "Ru(EtCp)2* → Ru(EtCp)2(g)", "rev-vdW-DF2": [1.45, 1.45, 2.1, 4.8, 6.7], "r²SCAN+rVV10": [1.83, 1.83, -1.9, 1.5, 3.8], "optB88-vdW": [1.45, 1.45, 2.1, 4.8, 6.6], "RPBE": [-0.58, 0.0, 13.0, 13.1, 13.1], "log10_prefactor": 17.6}, {"step": "Ru(EtCp)2* + O* → Ru(EtCp)* + cyclo[C(CH2CH3)(O)CHCHCHCH]*", "note": "Its top isn't a converged saddle, but is held where a learned potential's was.", "rev-vdW-DF2": [-0.78, 1.4, 3.3, 4.7], "r²SCAN+rVV10": [-0.78, 1.21, 0.9, 2.9, 4.3], "optB88-vdW": [-0.78, 1.21, 1.0, 3.0, 4.4], "RPBE": [-0.3, 1.22, 0.8, 2.8, 4.3], "log10_prefactor": 13.6}], "O2*": [{"step": "O2* → 2 O*", "note": "Its lowest proposed path had no saddle. Any further barrier is the height of a pose on that path over the lowest one.", "rev-vdW-DF2": [-5.12, 0.0, 13.0, 13.1, 13.1], "r²SCAN+rVV10": [-5.59, 0.0, 13.0, 13.1, 13.1], "optB88-vdW": [-5.11, 0.0, 13.0, 13.1, 13.1], "RPBE": [-4.73, 0.0, 13.0, 13.1, 13.1], "log10_prefactor": 13.1}, {"step": "O2* → O2(g)", "rev-vdW-DF2": [1.0, 1.0, 5.8, 7.5, 8.7], "r²SCAN+rVV10": [0.82, 0.82, 7.7, 9.1, 10.1], "optB88-vdW": [1.02, 1.02, 5.5, 7.3, 8.5], "RPBE": [0.36, 0.36, 12.6, 13.1, 13.1], "log10_prefactor": 16.3}], "H2*": [{"step": "H2* → 2 H*", "rev-vdW-DF2": [-0.71, 0.04, 13.0, 13.1, 13.1], "r²SCAN+rVV10": [-0.77, 0.02, 13.0, 13.1, 13.1], "optB88-vdW": [-0.67, 0.05, 13.0, 13.1, 13.1], "RPBE": [-0.66, 0.04, 13.0, 13.1, 13.1], "bonds_at_the_saddle": "H–H 1.18 Å", "log10_prefactor": 13.4}, {"step": "H2* → H2(g)", "values": "as above"}], "(EtCp)*": [{"step": "(EtCp)* → cyclo[C(CHCH3)CHCHCHCH]* + H*", "rev-vdW-DF2": [-0.63, 0.17, 12.1, 12.3, 12.4], "r²SCAN+rVV10": [-0.68, 0.17, 12.1, 12.2, 12.4], "optB88-vdW": [-0.57, 0.24, 11.4, 11.7, 11.9], "RPBE": [-0.48, 0.24, 11.3, 11.6, 11.8], "bonds_at_the_saddle": "C–H 1.46 Å", "log10_prefactor": 13.7}, {"step": "(EtCp)* + O* → cyclo[C(CHCH3)CHCHCHCH]* + OH*", "rev-vdW-DF2": [0.1, 1.27, 0.6, 2.8, 4.3], "r²SCAN+rVV10": [0.13, 1.39, -0.7, 1.7, 3.4], "optB88-vdW": [0.13, 1.32, 0.1, 2.3, 3.9], "RPBE": [0.19, 1.34, -0.2, 2.1, 3.8], "bonds_at_the_saddle": "C–H 1.41 Å, H–O 1.35 Å", "log10_prefactor": 13.9}]}, "the_precursor_alone": {"about": "One dose and purge of the precursor on the clean face at 400 °C, in rev-vdW-DF2's simulation.", "gases_given_off_less_taken_up_per_nm2": {"H2(g)": 7.3, "Ru(EtCp)2(g)": -1.3}, "left_on_each_nm2": {"CCHCHC*": 2.7, "CCHCHC(C)CHC*": 0.63, "CCHC*": 0.59, "CCHCHCCHC*": 0.1}, "one_of_its_routes": "Ru(EtCp)2(g) → Ru(s) + 2 CCHCHC(C)CHC* + 6 H2(g)", "steps": [{"step": "Ru(EtCp)2(g) → Ru(EtCp)2*", "values": "as above"}, {"step": "Ru(EtCp)2* → Ru(cyclo[C(CHCH3)CHCHCHCH])(EtCp)* + H*", "values": "as above"}, {"step": "Ru(cyclo[C(CHCH3)CHCHCHCH])(EtCp)* → Ru(EtCp)* + cyclo[C(CHCH3)CHCHCHCH]*", "values": "as above"}, {"step": "Ru(EtCp)* → Ru(cyclo[C(CHCH3)CHCHCHCH])* + H*", "values": "as above"}, {"step": "Ru(cyclo[C(CHCH3)CHCHCHCH])* → Ru* + cyclo[C(CHCH3)CHCHCHCH]*", "values": "as above"}, {"step": "cyclo[C(CHCH3)CHCHCHCH]* → cyclo[C(CHCH2)CHCHCHCH]* + H*", "times": "2", "values": "as above"}, {"step": "cyclo[C(CHCH2)CHCHCHCH]* → cyclo[C(CHCH)CHCHCHCH]* + H*", "times": "2", "values": "as above"}, {"step": "cyclo[C(CHCH)CHCHCHCH]* → cyclo[C(CHC)CHCHCHCH]* + H*", "times": "2", "values": "as above"}, {"step": "cyclo[C(CHC)CHCHCHCH]* → CHCHCHC(CH)CHC*", "times": "2", "values": "as above"}, {"step": "CHCHCHC(CH)CHC* → CCHCHC(CH)CHC* + H*", "times": "2", "values": "as above"}, {"step": "CCHCHC(CH)CHC* → CCHCHC(C)CHC* + H*", "times": "2", "rev-vdW-DF2": [-0.23, 0.34, 10.6, 11.2, 11.6], "r²SCAN+rVV10": [-0.27, 0.39, 10.1, 10.7, 11.2], "optB88-vdW": [-0.18, 0.29, 11.2, 11.6, 12.0], "RPBE": [-0.19, 0.18, 12.4, 12.6, 12.8], "bonds_at_the_saddle": "C–H 1.61 Å", "log10_prefactor": 14.2}, {"step": "2 H* → H2*, with no saddle by assumption", "times": "6", "values": "as above"}, {"step": "H2* → H2(g)", "times": "6", "values": "as above"}, {"step": "Ru* → Ru(s)", "values": "as above"}]}, "by_thermodynamics": {"about": "Each reactant's most favourable overall reaction by itself or with the film, whatever its rate, among the calculated solids and this network's gases, by rev-vdW-DF2's free energy at 300 °C.", "Ru(EtCp)2": {"reaction": "Ru(EtCp)2(g) → Ru(s) + 19/2 C(s) + 9/2 CH4(g)", "electronic energy, and free energy at 200, 300 and 400 °C with each gas at 1 bar, in eV": {"rev-vdW-DF2": [-4.77, -7.06, -7.48, -7.89], "r²SCAN+rVV10": [-4.83, -7.13, -7.55, -7.95], "optB88-vdW": [-4.96, -7.26, -7.68, -8.08], "RPBE": [-3.83, -6.12, -6.54, -6.95]}, "agreement": "The functionals agree on the sign at 300 °C, where they differ by up to 1.14 eV, or 16% of its mean size."}, "O2": {"reaction": "Ru(s) + O2(g) → RuO2(s)", "electronic energy, and free energy at 200, 300 and 400 °C with each gas at 1 bar, in eV": {"rev-vdW-DF2": [-3.52, -2.56, -2.37, -2.18], "r²SCAN+rVV10": [-3.73, -2.77, -2.58, -2.4], "optB88-vdW": [-3.79, -2.83, -2.64, -2.45], "RPBE": [-2.5, -1.54, -1.35]}}, "H2": "none"}, "decomposition_in_the_gas": {"method": "Single points in Gaussian bases in our DFT code, on PBE0-D3(BJ) structures, for the single steps that a search with the learned potential OrbMol-v2 found likeliest. Saddles have transition-state theory's rates, and bonds that break without one a ceiling, from rejoining at every collision. The rates are for 10 Pa of the vapour in 100 Pa of N2, and are forward ones alone, so less is lost where the products rejoin. Surfaces, chains and routes of several steps aren't counted, and can be far faster. Against 5 measured rates of silanes' and aluminium alkyls' eliminations at high pressure, the rates were off by a mean factor of 18.1 in ωB97M-V, 19.8 in PBE0-D3(BJ) and 86.0 in r²SCAN-D4. As free-energy barriers, in ωB97M-V, 8 differences between them of over 0.2 eV (0.68 on average) were 29% off, and 100% had the right sign. So ωB97M-V missed our pass mark (tenfold, with differences under 50% off and 85% right in sign). No transition metal's rate was checked, nor the slowing at low pressure. These rates aren't in the simulation.", "Ru(EtCp)2": {"fastest_at_400_°C": "Ru(EtCp)2 → Ru(cyclo[C(CH2)CHCHCHCH])(EtCp) + CH3", "log10 of a ceiling on the calculated channels' forward rate per second at 200, 300 and 400 °C": {"ωB97M-V": [-18.3, -11.7, -7.0], "PBE0-D3(BJ)": [-16.8, -10.4, -5.9], "r²SCAN-D4": [-13.3, -7.5, -3.5], "ωB97M(2)": [-18.6, -11.9, -7.2], "CCSD(T)": [-17.8, -11.2, -6.6]}}, "O2": {"fastest_at_400_°C": "O2 → 2 O", "log10 of a ceiling on the calculated channels' forward rate per second at 200, 300 and 400 °C": {"ωB97M-V": [-48.3, -38.7, -32.0], "PBE0-D3(BJ)": [-49.1, -39.4, -32.5], "r²SCAN-D4": [-51.4, -41.2, -34.1], "ωB97M(2)": [-47.9, -38.4, -31.7], "CCSD(T)": [-45.8, -36.6, -30.2]}}, "H2": {"fastest_at_400_°C": "H2 → 2 H", "log10 of a ceiling on the calculated channels' forward rate per second at 200, 300 and 400 °C": {"ωB97M-V": [-39.8, -31.6, -25.8], "PBE0-D3(BJ)": [-38.0, -30.1, -24.5], "r²SCAN-D4": [-39.4, -31.3, -25.6], "ωB97M(2)": [-39.8, -31.6, -25.8], "CCSD(T)": [-40.2, -31.9, -26.1]}}}}, "simulated_growth": {"about": "Simulated every 25 °C. Growth is the metal's atoms a nm² in the last cycle, and counts from 0.15. It's unlimited, as in chemical vapour deposition, if it's over 30 or if a dose of the precursor by itself still deposits over a quarter as much after 200 to 1,900 s of it, on the shared steps, which lack any traps or routes that this cycle's add. That deposit may then still be changing, by tenfold or more. What one reactant deposits otherwise is named at about that share, and etching is a net loss of the metal. Such rates assume an endless supply of gas. Self-limited growth needn't be saturated, since the cycle may clear the residues that stop a reactant by itself. A window is where growth is self-limited, the metal's share of the deposit is within 9 at.% of the film's, the precursor doesn't go on depositing with its residues, and no foreign solid is named. One is named only if it's favoured at the end of every dose (in unlimited growth, of the precursor's), among the elements and the incomplete set of compounds, nearly all binary, that were calculated. The face also has to hold over one atom a nm² of each of its foreign elements, even if only in whole ligands, so a solid may be favoured within a window too. Of several, the one that gains most for each of its atoms is named, though another may be more stable. Wherever growth passed those tests as self-limited, up to five cycles were also run with the precursor's dose 100 times as long, and likewise with that of any co-reactant with Al or Zn. The precursor's part of a deposit is its metal, and that co-reactant's is all the rest. Unless that part was then under 4.5 atoms a nm², or under 7.5 times the usual growth, whole runs followed with the dose 10 and 100 times as long, and one that swings gives its mean. A rise from one length to the next is steep if each usual dose's length adds over 0.15 atoms a nm², and over a quarter of the usual growth. Growth doesn't count as self-limited where that part passes 45 atoms a nm² (80 for the precursor on a metal, with a co-reactant of Si or B, or with one of Al or Zn where the precursor alone deposits under 0.15) with or after a steep rise, even if it then levels off. Where the hundredfold dose gave under 45, but over 13.5 and over 22.5 times the usual growth, a dose 1,000 times as long was run too, which counts only if its own rise is steep. All those runs start from the clean face, which a longer dose can poison sooner, so a rise can be missed. The amounts are given up to 400 °C, and not for the further runs. All four functionals put every checked deposition from a halide, a carbonyl or RuO4 too far uphill, by about half of its enthalpy's mean size, so a lack of growth, or etching, may be false even where they agree.", "doubt": "The precursor's carbon has no sink in the model's main runs, so any that stays shuts the face, and limits the growth by assumption. A lack of deposition by the precursor alone, or a window's upper end, is therefore no sign that it's stable. In the other limit, if its carbon can also become graphite with no barrier, which may be too easy, the precursor alone first goes on depositing at 250 °C in rev-vdW-DF2. Only bare C atoms and chains become graphite, so any other fragments can jam the face, and delay that by over 100 K. RuO2 leaves as fast as its vapour pressure in the model allows at 500 °C in RPBE. That rate is an upper bound, and the pressure can be several powers of ten off, so any etching, onset or end of growth there is unsure. Up to 400 °C the film is etched as RuO4 in only some functionals (350 to 400 °C in RPBE), so that may be their error. Whether rev-vdW-DF2 has a window rests on which adsorbates are assumed to crowd each other.", "rev-vdW-DF2": {"outcomes": {"50 to 125 °C": "no growth of Ru, with solid RuO2 favoured", "150 °C": "no growth of Ru", "175 to 650 °C": "self-limited growth"}, "°C": [100, 150, 200, 250, 300, 350, 400], "Ru in a cycle": [0, 0.039, 1.2, 1.3, 1.3, 1.3, 1.3], "Ru from the precursor alone, with no sink for its carbon": [0, 0, 0, 0, 0, 0, 0], "Ru from the precursor alone, if its residues can form solids, and its carbon graphite, with no barrier": [0, 0, 0, 1.8, 3.1, 43, 700], "C left in broken ligands by its first dose": [18, 18, 18, 18, 18, 18, 18], "at_150_°C_where_the_cycles_give_no_growth": {"left_on_each_nm2": {"O*": 13, "CCHCHC*": 3.0, "RuO(EtCp)*": 0.62, "H*": 0.51}, "most_limiting_step": "CCHCHC* → CHCHC* + C*, in the dose and purge of O2. Its barrier on the bare face is 1.30 eV. Made ten times faster both ways, it raises the growth a few cycles later from 0.039 to 0.14, the most of 29 tried that pile up no residue. Over the last 20 of 200 more cycles the mean growth is 0.14 with that haste, and 0.039 without."}}, "r²SCAN+rVV10": {"outcomes": {"50 to 175 °C": "no growth of Ru, with solid RuO2 favoured", "200 to 650 °C": "self-limited growth"}, "°C": [100, 150, 200, 250, 300, 350, 400], "Ru in a cycle": [0, 0, 1.3, 1.3, 1.3, 1.3, 1.3], "Ru from the precursor alone, with no sink for its carbon": [0, 0, 0, 0, 0, 0, 0], "Ru from the precursor alone, if its residues can form solids, and its carbon graphite, with no barrier": [0, 0, 0, 1.6, 1.9, 4.8, 87], "C left in broken ligands by its first dose": [20, 19, 19, 19, 18, 18, 18], "at_175_°C_where_the_cycles_give_no_growth": {"left_on_each_nm2": {"O*": 14, "H*": 3.1, "RuO(EtCp)*": 2.1, "CCHCHC*": 0.33}, "most_limiting_step": "H* + O* → OH*, in the dose and purge of H2. Its barrier on the bare face is 1.77 eV. Made ten times faster both ways, it raises the growth a few cycles later from 0.0002 to 0.45, the most of 27 tried that pile up no residue. Over the last 20 of 200 more cycles the mean growth is 0.45 with that haste, and 0.0002 without."}}, "optB88-vdW": {"outcomes": {"50 to 150 °C": "no growth of Ru, with solid RuO2 favoured", "175 to 575 °C": "self-limited growth", "600 to 650 °C": "no growth of Ru"}, "°C": [100, 150, 200, 250, 300, 350, 400], "Ru in a cycle": [0, 0, 0.76, 1.3, 1.2, 1.2, 1.1], "Ru from the precursor alone, with no sink for its carbon": [0, 0, 0, 0, 0, 0, 0], "Ru from the precursor alone, if its residues can form solids, and its carbon graphite, with no barrier": [0, 0, 0, 1.9, 3.5, 43, 640], "C left in broken ligands by its first dose": [18, 18, 18, 18, 17, 17, 15], "at_150_°C_where_the_cycles_give_no_growth": {"left_on_each_nm2": {"O*": 14, "CCHCHC*": 2.2, "RuO(EtCp)*": 1.1}, "most_limiting_step": "OH* + H* → H2O*, in the dose and purge of H2. Its barrier on the bare face is 1.33 eV. Made ten times faster both ways, it raises the growth a few cycles later from 2.6e-07 to 0.00012, the most of 3 tried that pile up no residue. Over the last 20 of 200 more cycles the mean growth is 0.00013 with that haste, and 2.4e-07 without."}}, "RPBE": {"outcomes": {"50 to 150 °C": "no growth of Ru, with solid RuO2 favoured", "175 to 325 °C": "no growth of Ru", "350 to 650 °C": "etching"}, "°C": [100, 150, 200, 250, 300, 350, 400], "Ru in a cycle": [0, 0, 0, 0, 0, -0.17, -1.1], "Ru from the precursor alone, with no sink for its carbon": [0, 0, 0, 0, 0, 0, 0], "Ru from the precursor alone, if its residues can form solids, and its carbon graphite, with no barrier": [0, 0, 0, 0, 0, 0, 0], "C left in broken ligands by its first dose": [0, 0, 0, 0, 0, 0, 0], "at_325_°C_where_the_cycles_give_no_growth": {"left_on_each_nm2": {"O*": 3.6}}}, "rev-vdW-DF2, if every adsorbate crowds every other": {"50 to 225 °C": "no growth of Ru, with solid RuO2 favoured", "250 to 425 °C": "no growth of Ru, with solid C favoured", "450 to 500 °C": "self-limited growth, with solid C favoured", "525 to 650 °C": "self-limited growth"}}, "one_simulated_cycle": {"about": "Cycle 3 of rev-vdW-DF2's simulation at 300 °C, on each nm². Only the largest amounts are given.", "doses": [{"dose": "Ru(EtCp)2", "gases_given_off_less_taken_up": {"H2(g)": 7.1, "Ru(EtCp)2(g)": -1.3}, "left_after_its_purge": {"O*": 3.7, "CCHCHC*": 2.9, "CCHCHCCHC*": 0.47, "CCHCHC(C)CHC*": 0.29, "CHCCHC*": 0.21, "CCHC*": 0.15}}, {"dose": "O2", "gases_given_off_less_taken_up": {"O2(g)": -24, "CO2(g)": 18, "H2(g)": 4.0, "H2O(g)": 0.33}, "left_after_its_purge": {"O*": 16}}, {"dose": "H2", "gases_given_off_less_taken_up": {"H2(g)": -12, "H2O(g)": 12}, "left_after_its_purge": {"O*": 3.7}}]}, "simulated_window_up_to_400_°C": {"rev-vdW-DF2": "175 to 400 °C", "r²SCAN+rVV10": "200 to 400 °C", "optB88-vdW": "175 to 400 °C", "RPBE": "none", "agreement": "The functionals disagree on whether there is one.", "rev-vdW-DF2, if every adsorbate crowds every other": "none", "what the precursor's own deposition leaves of each window if its carbon can also become graphite with no barrier": {"rev-vdW-DF2": "175 to 225 °C", "r²SCAN+rVV10": "200 to 225 °C", "optB88-vdW": "175 to 225 °C"}, "caveat": "Within rev-vdW-DF2's window, a long dose of the precursor by itself favours solid C. It might go on decomposing on that solid, which the model can't show, so a real window may end far lower.", "solids_within_a_cycle": "At 300 °C rev-vdW-DF2 favours solid C after Ru(EtCp)2, by 0.58 eV an atom; and RuO2 after O2, by 0.68 eV an atom. The model keeps such atoms on top, for another dose to remove, so a real film may be less pure, or that solid."}}